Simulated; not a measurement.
{"formula": "Mn2Te3Se", "space_group": "Pm", "property": "one free layer's structure and bands, and the energy to peel it off the crystal", "method": {"name": "r²SCAN+rVV10", "program": "dft", "known_error": "Layers with moments or a Hubbard U are all but untested against measurement, and in our tests of r²SCAN+rVV10 on others its exfoliation energies lay within the wide scatter of measurements for three crystals and 35% under the one measurement for a fourth, and of gapless layers only graphene has been compared, whose work function it put 0.3 eV too low."}, "notes": ["Energies are for each Å² that the layer has in the crystal.", "The layer is polar, so its work functions are for its lower face and then its upper one, by the heights in its structure.", "The layer's values leave out spin–orbit coupling.", "The free layer keeps the order of spins that it has within the crystal, and no other was tried.", "r²SCAN can give a metal moments that the real one lacks, so the layer's may be false, and so may the bands that it has with them.", "The shortest contact between the crystal's layers is Te–Te.", "The layer was relaxed with about 14 Å of vacuum between its images, keeping its symmetry, and wasn't tested for distortions or unstable vibrations. Its cell is converged to about 0.3% by its stress, with any steps made between relaxations in fixed cells.", "The space group and the ground state are the bulk crystal's, as are the sizes of the errors in the later notes, though their warnings about the method hold for the layer too.", "The remaining notes are on the crystal's structure and ground state.", "Without a U, r²SCAN+rVV10 can turn an insulating sulfide or selenide with moments into a metal, as r²SCAN did GaV₄S₈ in our tests, though most such metals had no gap in HSE06 either.", "r²SCAN+rVV10 can give a metal moments that are too large, or that the real one lacks, and can choose the wrong order.", "r²SCAN's large moments on Mn made several metals' volumes over 5% too large in our tests."], "values": {"exfoliation_energy_meV_per_Å2": 24.0, "exfoliation_energy_meV_per_atom": 102, "layer_band_gap_eV": 0.0, "layer_states_at_fermi_level_per_eV_per_atom": 0.4, "layer_work_function_eV": [5.09, 4.8], "layer_step_in_vacuum_level_eV": 0.28, "layer_magnetic_order": "ferromagnetic", "layer_net_moment_μB_per_formula_unit": 6.19, "layer_thickness_between_outermost_nuclei_Å": 3.26, "layer_strain_when_freed_percent": {"least": -3.1, "greatest": -2.9}, "layer_spacing_in_the_crystal_Å": 5.9, "shortest_contact_between_layers_Å": 3.54}, "structure": {"free_layer": {"layer_group_in_its_standard_setting": "pm11", "cell": {"a": 3.699, "b": 6.45, "gamma": 90.0}, "columns": ["element", "x", "y", "height_Å", "moment_within_its_sphere_μB"], "atoms": [["Mn", 0.0, 0.0875, -0.073, 3.42], ["Mn", 0.5, 0.5681, -0.05, 3.43], ["Te", 0.0, 0.7467, -1.628, -0.18], ["Te", 0.5, 0.9094, 1.515, -0.2], ["Te", 0.0, 0.4106, 1.628, -0.17], ["Se", 0.5, 0.2452, -1.404, -0.12]], "relaxed_in": "r²SCAN+rVV10"}, "bulk_crystal": {"cell": {"a": 5.896, "b": 3.817, "c": 6.643, "beta": 90.22}, "sites": [["Mn", "1a", 0, 0, 0], ["Mn", "1b", 0.0097, 0.5, 0.5256], ["Te", "1a", 0.2847, 0, 0.6792], ["Te", "1a", 0.7523, 0, 0.3467], ["Te", "1b", 0.2562, 0.5, 0.1822], ["Se", "1b", 0.7836, 0.5, 0.8429]], "relaxed_in": "r²SCAN+rVV10", "starting_structure": "a calculated one from the Open Quantum Materials Database"}}, "ground_state": {"method": "r²SCAN+rVV10", "program": "dft", "energy_above_hull_meV_per_atom": 42, "magnetic_order": "ferromagnetic"}, "run_times": {"this_property": ["r²SCAN+rVV10 single point, 11 runs (6 atoms, spin-polarised): from 18 s (135 k-points, cell with vacuum) to 92 s (1,485 k-points) on 16 vCPUs (AMD EPYC), summing to 10 min.", "r²SCAN+rVV10 relaxation in a fixed cell, 6 runs (6 atoms, 135 k-points, spin-polarised, cell with vacuum): from 22 s (5 steps) to 30 s (4 steps) on 16 vCPUs (AMD EPYC), summing to 2.5 min.", "r²SCAN+rVV10 single point with band energies (6 atoms, 135 k-points, bands at 176 k-points, spin-polarised, cell with vacuum): 40 s on 16 vCPUs (AMD EPYC).", "Together these used 3.6 vCPU-hours."]}}